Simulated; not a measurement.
{"formula": "Ba2Cu2As3", "space_group": "Cmcm", "property": "plasma frequency and Fermi velocity", "method": {"name": "r²SCAN+rVV10", "program": "The DFT code and BoltzTraP2 26.3.1", "known_error": "In our tests on 28 metals, its plasma frequencies missed the measured ones by 13% in the median and were mostly too high, most of all in the magnets Fe and FeSn, at 1.7 and 2.6 times the measured."}, "notes": ["BoltzTraP2 interpolated the bands from 5426 irreducible k-points. The sums over the Fermi surface are at 300 K, without spin–orbit coupling. The plasma frequency is Drude's, unscreened. All electrons are taken to have one mean free path λ, which isn't calculated. Correlations that make electrons heavier are left out."], "structure": {"cell": {"a": 4.159, "b": 22.147, "c": 7.532}, "sites": [["Ba", "4c", 0, 0.0356, 0.25], ["Ba", "4c", 0, 0.8135, 0.25], ["Cu", "8f", 0, 0.3392, 0.5947], ["As", "4c", 0, 0.1938, 0.25], ["As", "8f", 0, 0.4223, 0.0922]], "relaxed_in": "r²SCAN+rVV10", "starting_structure": "a calculated one from the Alexandria database"}, "values": {"plasma_frequency_eV": 2.23, "rms_fermi_velocity_1e5_m_per_s": 4.55, "resistivity_times_mean_free_path_1e-16_ohm_m2": 46.5, "lowest_plasma_frequency_eV": 0.92, "highest_plasma_frequency_eV": 3.17, "resistivity_times_mean_free_path_along_best_axis_1e-16_ohm_m2": 24.4, "resistivity_times_mean_free_path_along_worst_axis_1e-16_ohm_m2": 261}, "ground_state": {"method": "r²SCAN+rVV10", "program": "dft", "energy_above_hull_meV_per_atom": 84, "magnetic_order": "none"}, "notes_on_the_results": {"notes": ["The plasma frequency is 3.17 eV along a, 2.02 along c and 0.92 along b, with a root mean square of 2.23. On their own k-mesh, these sums have 0.23 states per eV and atom at the Fermi level.", "The resistivity times λ is 24.4 × 10⁻¹⁶ Ω m² along a, 50.6 along c and 261 along b, with a harmonic mean of 46.5."]}, "run_times": {"this_property": ["r²SCAN+rVV10 single point with band energies, 16 runs (14 atoms, 144 k-points): from 24 s (bands at 51 k-points) to 2.4 min (bands at 1,085 k-points) on 16 vCPUs (Intel Xeon), summing to 22 min.", "BoltzTraP2, band interpolation and Boltzmann transport, 5 runs (14 atoms, 6 bands): from 2 s (51 irreducible k-points) to 17 s (1,900 irreducible k-points) on 4 vCPUs (AMD EPYC), summing to 30 s.", "BoltzTraP2, band interpolation and Boltzmann transport (14 atoms, 6 bands, 5,426 irreducible k-points): 79 s on 32 vCPUs (AMD EPYC).", "Together these used 6.6 vCPU-hours."]}}